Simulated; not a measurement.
{"formula": "BaZr2F10", "space_group": "C2/c", "property": "point defect", "of": {"defect": "Ba on Zr's site"}, "method": {"name": "r²SCAN supercell at one k-point, searched from several starting structures in PBEsol, corrected for its size, and set against HSE06's band edges", "program": "VASP 6.6.1, with our DFT code for the band edges and the permittivity, and pydefect 0.10.1 for the correction"}, "notes": ["Charges from +4 to −2 were calculated, in a supercell of 78 atoms whose images lie 11.5 Å apart. There, at one mean-value k-point, away from Γ, VASP relaxed 21 defect structures with PBEsol, and then, with r²SCAN, the best at each charge that the defect held. A relaxation stops, often at its first step in the second functional, once it is predicted to gain under 4 meV more in the first or 8 meV in the second, and that gain is counted. One that runs out of steps may have up to 50 meV left. The size correction (after Kumagai and Oba) uses a static permittivity of 7.5 to 8.8 by axis.", "Each charge's spin was chosen at a k-point that splits degenerate levels, and in PBEsol unless another came close there, so a higher one may be the true one. This Ba has no valence electron left to give once the defect's charge is −2, so at +2 the further holes are on the host's atoms. Only the nearest neighbours are listed, so longer bonds may be left out.", "The remaining notes are on the crystal's structure and ground state.", "The gap of a halide in r²SCAN is typically 25 to 35% too narrow, by our tests."], "caution": "Some of these results are doubtful; see the notes after them.", "values": {"stable_charges": null, "transition_levels": null, "formation_energy_with_fermi_level_at_valence_band_top_eV": null, "formation_energy_with_fermi_level_in_mid_gap_eV": null}, "structure": {"cell": {"a": 6.074, "b": 15.644, "c": 8.779, "beta": 106.65}, "sites": [["Ba", "4e", 0, 0.0699, 0.25], ["Zr", "8f", 0.1874, 0.3447, 0.0972], ["F", "4e", 0, 0.2988, 0.25], ["F", "4e", 0, 0.7987, 0.25], ["F", "8f", 0.1121, 0.3602, 0.5636], ["F", "8f", 0.1487, 0.2068, 0.0701], ["F", "8f", 0.194, 0.0552, 1.0001], ["F", "8f", 0.2412, 0.4328, 0.2663]], "relaxed_in": "r²SCAN", "starting_structure": "a measured one from the Crystallography Open Database"}, "ground_state": {"method": "r²SCAN", "program": "our DFT code", "energy_above_hull_meV_per_atom": 14, "magnetic_order": "none"}, "notes_on_the_results": {"notes": ["The band edges are HSE06's, by our DFT code, 8.3 eV apart. Aligned by the mean electrostatic potential, HSE06's valence-band top lies 1.04 eV below r²SCAN's, and its conduction-band bottom 0.49 eV above r²SCAN's, whose gap is 6.77 eV with the supercell's settings. Unless it is said below, a deep level stays put while those edges move, so its depth changes by that edge's shift.", "The defect's levels aren't settled, since at a charge of 0 a run didn't finish or didn't settle, and at a charge of +4, +3 and −2 the whole cell rearranged. Started from the same rearrangement, the perfect supercell gains nothing that matters in PBEsol, so the rearrangement is the defect's own, and reaches too far for this cell.", "The study goes on without counting those runs of the defect, so none of the numbers below is settled. That leaves no calculated state at a charge of +4, +3 and −2, though one there may be stable. It may lie far lower, so any formation energy below may be far too high, and any charge beyond those that were calculated is a guess. As the Fermi level rises through the gap, the defect's charge goes from +2 to +1, then 0, then −1. (+2/+1) lies 0.81 eV above the valence-band top and 7.49 eV below the conduction-band bottom. (+1/0) lies 1.78 eV above the valence-band top and 6.51 eV below the conduction-band bottom. (0/−1) lies 2.35 eV above the valence-band top and 5.94 eV below the conduction-band bottom.", "At a charge of −1, with one unpaired electron and 96% of the atoms' spin on two F, it has 8 F at 2.43 to 2.86 Å, where Zr had 7 F at 1.97 to 2.18 Å, and lies 0.5 Å off the site, and one F atom has moved 1.7 Å off its site. At a charge of 0, with two unpaired electrons and 96% of the atoms' spin on four F, it has 9 F at 2.52 to 2.84 Å, where Zr had 7 F at 1.97 to 2.18 Å, and lies 0.5 Å off the site, and 2 F atoms have moved 1.9 Å off their sites. At a charge of +1, with one unpaired electron and 95% of the atoms' spin on two F, it has 9 F at 2.54 to 3.05 Å, where Zr had 7 F at 1.97 to 2.18 Å, and lies 0.5 Å off the site, and 2 F atoms have moved 2.1 to 2.4 Å off their sites, and two F have formed a bond of 1.60 Å. At a charge of +2, it has 7 F at 2.51 to 2.81 Å, where Zr had 7 F at 1.97 to 2.18 Å (of which 2 F are now 3.10 to 3.19 Å away), and lies 0.6 Å off the site, and 2 F atoms have moved 2.0 to 2.1 Å away from the defect's site, and two F have formed a bond of 1.51 Å.", "Formation energy, not settled: 3.02 eV with the Fermi level in mid-gap (2.22 eV at the valence-band top and −1.13 eV at the conduction-band bottom), under the conditions of growth that favour the defect most, with chemical potentials, counted from the elements at 0 K, of −10.98 eV for Ba and −15.87 eV for Zr, in equilibrium with F₂ gas at 1000 K and 1 bar, solid ZrF₄ from the Materials Project and solid BaZrF₆ from the Materials Project. Under the conditions that favour it least, it costs 7.93 eV more. Where the energy is below zero, the defect would form until it had moved the Fermi level. These energies put the crystal 14 meV per atom above its competing phases of other formulas, which is within the functional's error, so it is taken as level with them, which narrows the chemical potentials' range or fixes them.", "At a charge of 0 the defect can capture an electron from the conduction-band bottom, which frees 5.94 eV. Its luminescence isn't settled, since its levels aren't, so these numbers are only for information. The atoms then move, by 6.9 amu^½ Å in mass-weighted distance, and give 2.30 eV to phonons, so the emission peaks at 3.65 eV. Of that relaxation, 0.47 eV is the correction for the cell's size, mostly for the ions' polarisation beyond it. The motion and its forces are only those within the cell. By the forces that set off that motion, the phonons' mean energy is 47 meV, and so the Huang–Rhys factor is 49. That makes the band 0.78 eV wide at half its height in the cold, and 0.91 eV at 300 K. The two states' parabolas cross 1.4 eV up, which is the classical barrier to capture without light. Any error in HSE06's gap passes into these energies.", "At a charge of +4, +3, +2, 0 and −2 at least one starting structure didn't settle, or rearranged the whole cell, and is left out.", "These further numbers aren't settled. States at a charge of +4, +3 and −2 aren't counted, since the whole cell rearranged. If they are counted, then by r²SCAN's own states, at +4, +3, +2, +1, 0, −1 and −2, (+3/+1) lies 0.94 eV above the valence-band top, (0/−2) lies 2.10 eV above the valence-band top and the uncounted state at a charge of +4 misses being stable by 0.08 eV. The formation energy in mid-gap is then 0.72 eV, under the conditions of growth that favour the defect most."], "on_the_method": {"known_error": "This sort of defect wasn't checked systematically, but donors' levels deeper than 0.1 eV were 0.4 eV from measured ones on average, and anion vacancies' 0.6 eV; formation energies were 0.5 eV off for Schottky and Frenkel pairs, nearly all in halides, and a like calculation of neutral oxygen vacancies was 0.8 eV off."}}, "run_times": {"this_property": ["Our DFT code, r²SCAN single point (26 atoms, 24 k-points): 19 s on 4 vCPUs (AMD EPYC).", "Our DFT code, HSE06 single point with band energies (26 atoms, 12 k-points, bands at 2 k-points): 95 s on 16 vCPUs (AMD EPYC).", "Our DFT code, r²SCAN single point with band energies (26 atoms, 60 k-points, bands at 4 k-points): 10 s on 16 vCPUs (AMD EPYC).", "Our DFT code, r²SCAN DFPT Γ-point phonons, permittivity and Born charges with their ground state (26 atoms, 24 k-points, further k-points of its own for the field's response): 78 s on 16 vCPUs (AMD EPYC).", "pydefect, finite-size charge corrections, 21 runs: 1 to 4 s each on 4 vCPUs, summing to 53 s.", "Its runs, timed or not, include those on the perfect crystal, and any on an element, but not those behind its hull of competing phases."]}}